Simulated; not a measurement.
{"step": "CH3CH(CH3)OH* → CH3C(CH3)OH* + H*", "covered_by": "(MeCp)*, 3 in the cell, or 1.9 a nm²", "abbreviations": {"MeCp": "methylcyclopentadienyl, C6H7"}, "face": "Ir(111)", "about": "Part of a network of reactions for the thermal atomic layer deposition of Ir on itself. The slab was cut from the crystal at rev-vdW-DF2's lattice (a = 3.859 Å), and is 11.1 Å thick, with its lowest 67% of atoms held. In rev-vdW-DF2's tests of this slab with Cl, CO and an adatom, a finer k-mesh than the energies' moved an energy of adsorption by up to 0.02 eV (1.0%), a wider cell (where the site was the same) by 0.05 eV (2.3%), and more held layers by 0.06 eV (2.9%), where the percentages are of those energies' mean size.", "method": "Plane-wave PAW DFT in our DFT code. rev-vdW-DF2 made the structures and vibrations, from starts that learned potentials proposed, and r²SCAN+rVV10, optB88-vdW and RPBE are single points on those structures. optB88-vdW is close kin to rev-vdW-DF2, so their agreement shows little. RPBE has no dispersion, so it binds large fragments too weakly, to the slab and to each other. A star marks what is adsorbed. Energies are electronic, with no zero-point energy unless they say so. PET-MAD ran with D3 dispersion. The slab is Ir150, with its lowest 100 atoms held, in a cell of 1.61 nm² by 30 Å, with a dipole correction. Its k-mesh is 2×2 shifted for structures and 3×3 shifted for energies, which are extrapolated from a Gaussian smearing of 0.2 eV. Each energy had a search for lower electronic states. rev-vdW-DF2's also tested for a magnet, and the other methods have spin only where it found one. In a bond or a structure the slab's atoms are marked (s) and the layer's (l), and z is from the slab's highest atom under the layer alone. Atoms count as bonded within 1.22 times the sum of their covalent radii plus 0.1 Å, and hollows of different stacking aren't told apart. Wavenumbers are with the slab held still, so by the reduced mass the stretch of a bond to one of its atoms is too low, by up to about half where that atom is much the lighter. The layer is held still too, so the stretch of a heavy atom's bond to one of its light atoms can be several times too low. The layer's copies are spectators, and whatever the equation names is added to them. Every structure has that same count, which stay whole on the slab but are arranged anew, and its energy is taken against the layer alone, as its own search arranged it, which needn't be the lowest way. What is added can squeeze the spectators into the rest of a small cell, which can cost more than on a wide face at this coverage. Only a metal atom that is added, bare or in a complex, may bond to spectators, and not if one of its ligands is their like. Any other bond to one counts as another species, and so as another step. Whether such a layer would form, or last at a process's temperature, isn't tested here. Each reactant and product is at its lowest found, in a cell of its own with the whole layer.", "the_layer_alone_in_rev-vdW-DF2": {"copies_by_their_bonds": {"C to 1 Ir (×5)": 3}}, "search": "The learned potential PET-MAD began 18 scans and 40 guesses with the bonds half made, tried tops in 112 further arrangements of the spectators, and refined the lowest. DFT tried 3 of its lowest paths, and a lower one may exist. Moves between sites, of the spectators too, are taken to be faster than the step.", "known_errors": ["Against 15 barriers of small molecules on Ru, Rh, Ir and NiAl, derived from measurements (three are those of functionals that match molecular beams, one of them RPBE), the mean absolute error was 0.41 eV (46% of the mean size) in rev-vdW-DF2, 0.50 (55%) in r²SCAN+rVV10, 0.35 (39%) in optB88-vdW and 0.16 (18%) in RPBE. On average rev-vdW-DF2 put the 7 from the gas 0.56 eV (77%) too low, the 5 splittings on the surface 0.29 eV (31%) too low and the 3 recombinations 0.28 eV (22%) too high. In rev-vdW-DF2, 29 differences between them of over 0.2 eV (0.87 on average) were 58% off, and 86% had the right sign. So rev-vdW-DF2 missed our pass mark (0.2 eV and 25%, with differences under 50% off and 85% right in sign). RPBE met it. Trends between faces are barely tested. No measured case had a halogen, a precursor or a large ligand, or was on Mo or a silicide.", "That check is of clean faces. Among spectators only two values were checked, water's binding among O on Ru and CO's barrier to burning among O on Rh (with 0.44 of a layer, against the measured 0.5), and the mean absolute error was 0.18 eV (20% of the mean size) in rev-vdW-DF2, 0.33 (37%) in r²SCAN+rVV10, 0.18 (21%) in optB88-vdW and 0.27 (30%) in RPBE. These are too few for a pass.", "A lower arrangement may exist. A fragment that is no step's reactant has seldom had such a start.", "Of 161 random states and tops on covered faces, a search twice as long from another seed found one lower by over 0.1 eV for 29 (18%), by 1.12 eV at most, and only a higher one for 25. It found one for 1 of the 2 that had none.", "In 14 random cases with no spin in the narrower cells, VASP's r²SCAN+rVV10 gave the saddles' heights over their two ends within 0.008 eV of this program's on average (1.0% of their mean size), and 0.04 eV at worst."], "outcome": "The top is a saddle that was converged on DFT's forces, with a negative curvature along its mode. DFT relaxations from its two sides gave the structures before and after it. Those could stop at 0.05 eV/Å, so either may be a shelf and no true minimum.", "top_above_the_reactants_eV": {"covered": {"rev-vdW-DF2": 0.72, "r²SCAN+rVV10": 0.66, "optB88-vdW": 0.79, "RPBE": 1.17, "range": "0.51 eV, 61% of their mean size (0.13 eV without RPBE)"}, "clean": {"rev-vdW-DF2": 0.8, "r²SCAN+rVV10": 0.85, "optB88-vdW": 0.86, "RPBE": 0.94}}, "top_above_the_free_molecule_eV": {"covered": {"rev-vdW-DF2": 0.09, "r²SCAN+rVV10": -0.09, "optB88-vdW": 0.03, "RPBE": 1.39, "range": "1.48 eV, 370% of their mean size (0.18 eV without RPBE)", "signs": "differ"}, "clean": {"rev-vdW-DF2": -0.06, "r²SCAN+rVV10": -0.24, "optB88-vdW": -0.05, "RPBE": 0.97}}, "rise_of_the_top_from_the_clean_face_eV": {"rev-vdW-DF2": 0.15, "r²SCAN+rVV10": 0.15, "optB88-vdW": 0.08, "RPBE": 0.41, "range": "0.33 eV, 167% of their mean size (0.07 eV without RPBE)", "signs": "agree"}, "rates": {"about": "By transition-state theory, at kT/h over the highest in free energy of the top and the two sides, with no tunnelling, diffusion or count of equivalent paths. Where two fragments meet, a constant is per site, and is to be multiplied by both coverages. The adsorbate's atoms vibrate harmonically on a rigid slab, with imaginary modes and those under 50 cm⁻¹ raised to that, which understates the entropy of what is loosely bound. They leave out the layer's own vibrations and the entropy of its arrangements. The products apart have no energy here, so no rise to them is counted.", "°C": [200, 300, 400], "forward": {"rev-vdW-DF2_zero_point_change_to_the_top_eV": -0.18, "rev-vdW-DF2_prefactor_over_the_top_at_300_°C_per_s": "1.6e+12", "log10_rate_constant_per_s": {"rev-vdW-DF2": [6.3, 7.4, 8.2], "r²SCAN+rVV10": [7.0, 7.9, 8.6], "optB88-vdW": [5.6, 6.8, 7.7], "RPBE": [1.6, 3.5, 4.8], "range": [5.4, 4.4, 3.8], "range_without_RPBE": [1.4, 1.1, 0.9]}}, "from_the_gas": {"about": "Of an ideal gas that is trapped at every collision, and then either leaves or takes this step, on 15 sites a nm². It assumes a free way to where the path begins, which may be a ready hole in the layer, so the real chance may be orders of magnitude lower.", "collisions_per_site_and_s_at_10_Pa": [10000.0, 9500.0, 8700.0], "log10_chance_per_collision_if_the_way_in_is_free": {"rev-vdW-DF2": [-3.7, -3.7, -3.6], "r²SCAN+rVV10": [-1.9, -2.1, -2.3], "optB88-vdW": [-3.1, -3.1, -3.1], "RPBE": [-17.6, -15.1, -13.3], "range": [15.7, 13.0, 11.0], "range_without_RPBE": [1.8, 1.6, 1.3]}}}, "in_rev-vdW-DF2": {"apart": {"CH3CH(CH3)OH*": "no bond to the slab", "H*": "H to 1 Ir"}, "along_the_path": {"before": {"eV_against_the_top_on_the_structures_mesh": -0.84, "parting_C5–H6_Å": 1.14, "bonded": "no bond to the slab"}, "top": {"eV_against_the_top_on_the_structures_mesh": 0.0, "parting_C5–H6_Å": 1.63, "bonded": "H to 1 Ir"}, "after": {"eV_against_the_top_on_the_structures_mesh": -0.74, "parting_C5–H6_Å": 2.61, "bonded": "C to 1 Ir; H to 3 Ir"}}, "at_the_top": {"bonds_to_the_slab_Å": {"H6–Ir(s)": [1.63]}, "own_bonds_Å": {"C1–C5": 1.52, "C5–C7": 1.51, "C5–O11": 1.38}, "bader_charge_e": 0.06, "bader_charges_e": {"C1": 0.03, "C5": 0.5, "C7": 0.02, "O11": -1.08}, "work_function_eV": {"the_layer_alone": 4.01, "with_it": 3.82}, "wavenumbers_cm-1": "786i 58 68 72 148 164 251 257 284 363 412 441 458 552 779 909 962 972 1043 1105 1194 1305 1338 1348 1403 1407 1418 1428 2038 2891 2918 2962 2983 2996 3012 3167", "to_the_nearest_spectators_Å": ["H2–H(l) 2.72", "H8–H(l) 2.76", "O11–H(l) 2.82"], "structure_Å": "C1 0.00 0.00 3.23; H2 0.89 0.65 3.22; H3 -0.30 -0.18 4.28; H4 0.25 -0.96 2.76; C5 -1.17 0.65 2.52; H6 -0.08 0.88 1.32; C7 -1.48 2.06 2.99; H8 -2.36 2.46 2.48; H9 -1.67 2.02 4.08; H10 -0.63 2.73 2.79; O11 -2.24 -0.22 2.62; H12 -2.97 0.10 2.01; Ir(s) -0.99 0.85 -0.02; H(l) 3.27 -0.59 2.75; H(l) -4.43 4.30 2.43; H(l) -4.31 -2.13 2.81"}}, "notes": ["CH3CH(CH3)OH* is bound differently on the clean face (O to 1 Ir), so the two faces' values are of unlike states.", "Some of the clean face's values are from a cell of another width.", "In RPBE the reactant lies above the free molecule at this structure, so barriers and rates from that state mean little there."], "doubts": ["The barrier to getting through the layer from the gas has no estimate here, and may be what limits this step."], "run_times": ["a search for a fragment's layers with the learned potential PET-MAD (241 atoms): 2,875 s on 16 vCPUs (AMD EPYC).", "anneals by molecular dynamics, and relaxations with a learned potential, and not DFT (189 atoms): 151 s on one shared H100.", "relaxations with a learned potential, and not DFT (189 atoms): 2 s on one shared H100.", "rev-vdW-DF2 relaxation of a slab in our DFT code, 4 runs (189 atoms): 233 to 504 s each on 16 vCPUs (AMD EPYC).", "a run of our DFT code that needed more memory (189 atoms): 253 s on 16 vCPUs (AMD EPYC).", "rev-vdW-DF2 single point on a slab in our DFT code, with a search for lower electronic states, 2 runs (189 to 201 atoms): 704 to 839 s each on 32 vCPUs (AMD EPYC).", "a search for a fragment's poses with the learned potential PET-MAD (162 atoms): 1,286 s on 16 vCPUs (Intel Xeon).", "a search for a step's saddles with the learned potential PET-MAD, 2 runs (162 to 201 atoms): 2,009 to 4,338 s each on 16 vCPUs (Intel Xeon).", "a search for a fragment's poses among spectators with the learned potential PET-MAD (201 atoms): 773 s on 16 vCPUs (AMD EPYC).", "rev-vdW-DF2 search for a saddle and its ends in our DFT code, with the learned potential PET-MAD choosing the steps (201 atoms): 3,702 s on 16 vCPUs (AMD EPYC).", "r²SCAN+rVV10 single point on a slab in our DFT code, with a search for lower electronic states (189 atoms): 682 s on 16 vCPUs (AMD EPYC).", "optB88-vdW single point on a slab in our DFT code, with a search for lower electronic states (189 atoms): 251 s on 16 vCPUs (AMD EPYC).", "RPBE single point on a slab in our DFT code, with a search for lower electronic states (189 atoms): 181 s on 16 vCPUs (AMD EPYC).", "rev-vdW-DF2 single point on a slab in our DFT code, with a search for lower electronic states (189 atoms): 160 s on 16 vCPUs (AMD EPYC).", "r²SCAN+rVV10 single point on a slab in our DFT code, with a search for lower electronic states (201 atoms): 379 s on 32 vCPUs (AMD EPYC).", "optB88-vdW single point on a slab in our DFT code, with a search for lower electronic states (201 atoms): 297 s on 32 vCPUs (Intel Xeon).", "RPBE single point on a slab in our DFT code, with a search for lower electronic states (201 atoms): 105 s on 32 vCPUs (AMD EPYC).", "rev-vdW-DF2 force constants of an adsorbate by finite differences in our DFT code, 2 runs (201 atoms): 1,966 to 2,535 s each on 16 vCPUs (AMD EPYC)."]}